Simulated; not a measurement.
{"formula": "Sr2FeGaO5", "space_group": "Cmc2_1", "property": "phonon spectrum", "method": {"name": "harmonic phonons by finite displacements in r²SCAN+U", "program": "The DFT code for the forces and phonopy 4.13 for the interpolation, with our own scripts for the force constants and sums", "known_error": "In our tests of r²SCAN on magnetic insulators, mostly with a U, the highest optical frequency at Γ, without any longitudinal shift, was typically 1% from the measured one and at worst 35% (17 crystals), and the entropy, which lacks the spins' part, up to 22% too low (4)."}, "notes": ["The force constants are from frozen waves at 12 distinct wavevectors, on a superlattice that is at least 12 Å across.", "Its magnetic state has less symmetry than its space group, as has any distortion that comes with it, which can split modes, and where it makes two kinds of one named point, the softer is listed.", "The LO–TO splitting is from Born charges and ε∞ found by perturbation theory with PBEsol+U, on the crystal as relaxed in PBEsol+U, with a U of 3.5 eV on Fe, so the longitudinal modes and the highest frequency are less sure than the rest.", "The optical frequencies at Γ are without the shift of the longitudinal modes.", "The sums over the modes are given whether or not the crystal survives to each temperature, and leave out anharmonicity, thermal expansion and the spins' part.", "An instability between the calculated wavevectors could be missed, as could a weak one to a uniform strain.", "The Debye temperature is that of a Debye spectrum with the same mean frequency, and can lie far from the usual one, which rests on the sound waves.", "The dispersion's lines are in the reciprocal axes of the conventional cell, and run from Γ up to the wave that doubles the primitive cell. A point with * is interpolated, which is least sure for the lowest branches, and can make a real mode imaginary. At ζ = 0 the longitudinal modes have their shift for that direction. The moments make some equivalent directions unlike. Each line is only one of those, and its indices don't say which.", "Wavevectors q are in the reciprocal axes of the conventional cell. After ≡ comes the shortest equivalent one.", "The remaining notes are on the crystal's structure and ground state.", "In our tests on oxides, the gap in r²SCAN with a U missed measured ones by 0.5 eV on average, and was about as often too wide as too narrow.", "r²SCAN+U can choose the wrong magnetic order, or give one to a crystal that really has none."], "values": {"has_imaginary_modes": false, "highest_frequency_cm-1": 695, "optical_frequencies_at_gamma_cm-1": [85, 92, 95, 96, 107, 115, 117, 120, 124, 126, 127, 129, 135, 144, 160, 167, 181, 196, 201, 204, 208, 227, 235, 253, 261, 282, 284, 300, 300, 303, 318, 318, 324, 326, 360, 366, 381, 431, 457, 475, 486, 506, 536, 542, 551, 611, 611, 617, 617, 656, 689], "highest_longitudinal_frequency_at_gamma_cm-1": 693, "frequencies_at_zone_boundary_cm-1": {"q = (1, 0, 0) ≡ (0, 1, 0)": [49, 59, 76, 76, 83, 86, 98, 99, 110, 112, 117, 119, 125, 125, 129, 129, 149, 152, 167, 185, 193, 199, 204, 206, 221, 246, 264, 274, 281, 284, 299, 300, 323, 327, 327, 329, 333, 340, 386, 413, 450, 472, 479, 495, 496, 527, 573, 575, 610, 617, 617, 647, 664, 695], "q = (0, 0, 1/2)": [51, 51, 52, 52, 79, 79, 111, 111, 112, 112, 122, 122, 126, 126, 137, 137, 142, 142, 183, 183, 202, 202, 219, 219, 236, 236, 251, 251, 283, 283, 300, 300, 310, 310, 325, 325, 349, 349, 409, 409, 435, 435, 500, 500, 535, 535, 551, 551, 611, 611, 617, 617, 685, 685], "q = (1, 0, 1/2) ≡ (0, 1, 1/2)": [63, 63, 74, 74, 82, 82, 90, 90, 109, 109, 117, 117, 129, 129, 136, 136, 151, 151, 164, 164, 202, 202, 205, 205, 234, 234, 267, 267, 282, 282, 300, 300, 325, 325, 330, 330, 338, 338, 397, 397, 459, 459, 487, 487, 514, 514, 575, 575, 617, 617, 623, 623, 684, 684], "q = (1/2, 1/2, 0)": [81, 89, 106, 108, 116, 122, 127, 135, 137, 140, 146, 159, 160, 169, 174, 178, 196, 201, 217, 222, 234, 237, 250, 250, 263, 264, 287, 287, 308, 310, 339, 341, 350, 361, 370, 372, 386, 404, 408, 424, 447, 447, 451, 455, 488, 492, 514, 517, 582, 582, 628, 639, 681, 684], "q = (1/2, 1/2, 1/2)": [84, 84, 108, 108, 119, 119, 129, 129, 142, 142, 156, 156, 161, 161, 174, 174, 199, 199, 220, 220, 237, 237, 249, 249, 266, 266, 286, 286, 308, 308, 340, 340, 353, 353, 372, 372, 390, 390, 424, 424, 447, 447, 450, 450, 490, 490, 515, 515, 582, 582, 633, 633, 683, 683]}, "dispersion_cm-1": {"(ζ, 0, 0)": {"ζ = 0": [0, 0, 0, 85, 92, 95, 96, 107, 115, 119, 120, 124, 126, 129, 135, 144, 153, 160, 167, 181, 196, 204, 208, 215, 227, 235, 253, 261, 284, 293, 300, 303, 318, 318, 324, 324, 360, 366, 381, 431, 457, 467, 475, 486, 506, 536, 542, 551, 611, 611, 617, 656, 662, 689], "ζ = 1/2*": [81, 89, 108, 108, 116, 122, 128, 133, 137, 141, 149, 157, 158, 165, 176, 177, 196, 201, 218, 222, 235, 236, 247, 252, 263, 264, 287, 288, 305, 314, 338, 340, 353, 360, 369, 373, 389, 400, 409, 426, 444, 448, 452, 453, 488, 492, 515, 516, 581, 583, 628, 639, 681, 684], "ζ = 1": [49, 59, 76, 76, 83, 86, 98, 99, 110, 112, 117, 119, 125, 125, 129, 129, 149, 152, 167, 185, 193, 199, 204, 206, 221, 246, 264, 274, 281, 284, 299, 300, 323, 327, 327, 329, 333, 340, 386, 413, 450, 472, 479, 495, 496, 527, 573, 575, 610, 617, 617, 647, 664, 695]}, "(0, ζ, 0)": {"ζ = 0": [0, 0, 0, 85, 92, 95, 96, 110, 115, 117, 120, 124, 126, 127, 134, 140, 144, 162, 167, 181, 196, 201, 204, 215, 227, 238, 261, 277, 282, 284, 300, 300, 303, 318, 321, 324, 326, 366, 374, 430, 457, 460, 475, 486, 514, 538, 542, 575, 611, 617, 617, 646, 656, 693], "ζ = 1/2*": [37, 41, 55, 78, 89, 90, 96, 97, 107, 114, 119, 122, 128, 129, 130, 138, 151, 158, 169, 175, 198, 202, 205, 207, 225, 242, 264, 275, 281, 284, 299, 300, 312, 323, 324, 326, 327, 354, 380, 423, 448, 474, 476, 489, 503, 530, 562, 575, 610, 617, 617, 647, 660, 694], "ζ = 1": [49, 59, 76, 76, 83, 86, 98, 99, 110, 112, 117, 119, 125, 125, 129, 129, 149, 152, 167, 185, 193, 199, 204, 206, 221, 246, 264, 274, 281, 284, 299, 300, 323, 327, 327, 329, 333, 340, 386, 413, 450, 472, 479, 495, 496, 527, 573, 575, 610, 617, 617, 647, 664, 695]}, "(0, 0, ζ)": {"ζ = 0": [0, 0, 0, 85, 92, 95, 98, 107, 117, 117, 120, 124, 126, 127, 129, 135, 150, 160, 167, 187, 201, 204, 208, 221, 232, 235, 253, 261, 282, 284, 300, 300, 303, 318, 324, 326, 343, 360, 381, 415, 431, 457, 483, 506, 530, 536, 548, 551, 611, 611, 617, 617, 676, 689], "ζ = 1/4*": [26, 27, 40, 72, 78, 100, 103, 105, 116, 120, 123, 124, 124, 126, 127, 134, 148, 151, 175, 187, 201, 203, 212, 222, 232, 237, 251, 257, 282, 284, 300, 300, 305, 316, 324, 325, 345, 355, 392, 415, 431, 447, 492, 504, 531, 536, 549, 551, 611, 611, 617, 617, 679, 688], "ζ = 1/2": [51, 51, 52, 52, 79, 79, 111, 111, 112, 112, 122, 122, 126, 126, 137, 137, 142, 142, 183, 183, 202, 202, 219, 219, 236, 236, 251, 251, 283, 283, 300, 300, 310, 310, 325, 325, 349, 349, 409, 409, 435, 435, 500, 500, 535, 535, 551, 551, 611, 611, 617, 617, 685, 685]}}, "density_of_states": {"bin_width_cm-1": 40, "percent_of_modes": [0, 3, 11, 13, 9, 9, 6, 6, 8, 6, 4, 6, 5, 3, 3, 4, 1, 3]}, "mean_frequency_cm-1": 307, "mean_frequency_by_element_cm-1": {"Sr": 148, "Fe": 231, "Ga": 243, "O": 398}, "debye_temperature_of_the_mean_frequency_K": 588, "widest_gap_cm-1": 0, "zero_point_energy_meV_per_atom": 57.0, "vibrational_free_energy_meV_per_atom": {"50 K": 57, "100 K": 55, "200 K": 44, "298 K": 25, "600 K": -72, "1000 K": -256}, "vibrational_entropy_J_per_K_mol_atoms": {"50 K": 1.5, "100 K": 5.9, "200 K": 15.0, "298 K": 22.4, "600 K": 37.9, "1000 K": 50.2}, "isochoric_heat_capacity_J_per_K_mol_atoms": {"50 K": 3.6, "100 K": 9.4, "200 K": 16.8, "298 K": 20.3, "600 K": 23.6, "1000 K": 24.4}, "isochoric_specific_heat_at_298_K_J_per_g_K": 0.48, "mean_on_site_force_constant_N_per_m": {"Sr": 135, "Fe": 229, "Ga": 354, "O": 172}, "rms_displacement_along_one_axis_at_298_K_Å": {"Sr": 0.082, "Fe": 0.078, "Ga": 0.074, "O": 0.088}, "rms_displacement_along_one_axis_at_0_K_Å": {"Sr": 0.039, "Fe": 0.042, "Ga": 0.038, "O": 0.058}, "rms_displacement_by_axis_at_298_K_Å": {"Sr": {"a": 0.069, "b": 0.086, "c": 0.089}, "Fe": {"a": 0.075, "b": 0.077, "c": 0.083}, "Ga": {"a": 0.065, "b": 0.082, "c": 0.074}, "O": {"a": 0.085, "b": 0.092, "c": 0.085}}}, "structure": {"cell": {"a": 3.233, "b": 14.272, "c": 10.26}, "sites": [["Sr", "4a", 0, 0.1103, 0], ["Sr", "4a", 0, 0.1336, 0.3745], ["Fe", "4a", 0, 0.2206, 0.6579], ["Ga", "4a", 0, 0.4431, 0.2305], ["O", "4a", 0, 0.0518, 0.6397], ["O", "4a", 0, 0.2866, 0.0359], ["O", "4a", 0, 0.3159, 0.29], ["O", "4a", 0, 0.3504, 0.6803], ["O", "4a", 0, 0.4995, 0.8883]], "relaxed_in": "r²SCAN+U (U = 2.5 eV on Fe)", "starting_structure": "a calculated one from the Alexandria database"}, "ground_state": {"method": "r²SCAN+U", "program": "dft", "energy_above_hull_meV_per_atom": 74, "magnetic_order": "antiferromagnetic"}, "notes_on_the_results": {"notes": ["The zone's boundary is listed only where a wave doubles the cell. The softest mode there has 53% of its kinetic energy on Sr, 22% on Fe, 14% on O and 10% on Ga.", "The spectrum has no gap wider than 6 cm⁻¹.", "The forces are those of its calculated antiferromagnetic order at 0 K."]}, "run_times": {"this_property": ["r²SCAN+U single point, 352 runs (spin-polarised): from 16 s (36 atoms, 48 k-points) to 2.6 min (72 atoms, 24 k-points) on 16 vCPUs, summing to 6.1 h.", "PBEsol+U single point (36 atoms, 24 k-points, spin-polarised): 28 s on 4 vCPUs (AMD EPYC).", "PBEsol+U single point (36 atoms, 90 k-points, spin-polarised): 32 s on 16 vCPUs (AMD EPYC).", "PBEsol+U relaxation (36 atoms, 24 k-points, spin-polarised, 7 steps): 29 s on 16 vCPUs (AMD EPYC).", "PBEsol+U single point with band energies, 2 runs (36 atoms, 90 k-points, spin-polarised): 59 s (bands at 31 k-points) and 84 s (bands at 79 k-points) on 16 vCPUs (AMD EPYC).", "PBEsol+U DFPT permittivity and Born charges with their ground state (36 atoms, 40 k-points, further k-points of its own for the field's response, spin-polarised): 1.9 min on 16 vCPUs (AMD EPYC).", "phonopy, phonon spectrum and thermal properties from given force constants (18 atoms): 7 s on 4 vCPUs (AMD EPYC).", "phonopy, phonon density of states from given force constants (18 atoms): 7 s on 4 vCPUs (Intel Xeon).", "phonopy, phonon dispersion from given force constants (18 atoms): 2 s on 4 vCPUs (Intel Xeon).", "Together these used 99 vCPU-hours."]}}